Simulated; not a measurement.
{"formula": "Pd6SnBi", "space_group": "P4/mmm", "property": "Mössbauer parameters", "of": {"nucleus": "119Sn"}, "method": {"name": "r²SCAN", "program": "dft", "known_error": "In our tests its isomer shifts missed 27 measured ones by 0.12 mm/s on average, and its splittings were typically a quarter off, and too large for tin(II)."}, "notes": ["The parameters are for atoms at rest. Velocities are for the γ ray of 23.87 keV. The splitting has the sign of eQVzz, for the excited level's tabulated quadrupole moment Q of −132 mb (Stone, IAEA, INDC(NDS)-0833, 2021).", "The isomer shift is against CaSnO₃ or SnO₂, from the density at the nucleus by a straight line that is fitted to the measured shifts of 27 sites. How well it ranks similar crystals hasn't been tested.", "Spin–orbit coupling is left out, which can move the gradients at and beside Sn and Bi. In our tests it moved some heavy elements' by next to nothing, and Bi's in Bi₂Se₃ by over half."], "values": {"sites": {"Sn": {"isomer_shift_mm_per_s": 1.69, "quadrupole_splitting_mm_per_s": 0.16, "Vzz_1e21_V_per_m2": -1.92, "asymmetry": 0, "Vzz_axis": "along c"}}}, "structure": {"cell": {"a": 4.058, "c": 8.083}, "sites": [["Pd", "1a", 0, 0, 0], ["Pd", "1b", 0, 0, 0.5], ["Pd", "4i", 0, 0.5, 0.241], ["Sn", "1c", 0.5, 0.5, 0], ["Bi", "1d", 0.5, 0.5, 0.5]], "relaxed_in": "r²SCAN", "starting_structure": "a calculated one, made by putting other elements into a structure from the Materials Project or the Crystallography Open Database and relaxing it with the learned potential PET-OMat"}, "ground_state": {"method": "r²SCAN", "program": "dft", "energy_above_hull_meV_per_atom": 10, "magnetic_order": "none"}, "notes_on_the_results": {"notes": ["By Löwdin's projections, Sn's valence shell holds 1.43 s and 2.48 p electrons, of which the p orbital along the axis of Vzz holds 0.84 electrons, and the two across it 0.82 each on average. These counts move charge from anions to cations, so they compare only between sites with like neighbours, and to about 0.03 electron. In our tests an imbalance of under 0.2 electron followed the gradient poorly. In a few test crystals an s electron was worth about +3.6 mm/s of shift, and a p electron −0.4."]}, "run_times": {"this_property": ["r²SCAN single point with electric field gradients (8 atoms, 2,744 k-points): 16 s on 16 vCPUs (AMD EPYC).", "r²SCAN single point with electric field gradients (8 atoms, 1,440 k-points): 27 s on 4 vCPUs (AMD EPYC).", "r²SCAN single point (8 atoms, 648 k-points): 30 s on 4 vCPUs (AMD EPYC).", "Together these used 8.1 vCPU-minutes."]}}